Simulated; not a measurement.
{"material": "amorphous SiO₂/largely crystalline HfO₂ with an oxide layer of Bi", "family": "dipole layers between amorphous silica and largely crystalline hafnia", "design": {"dopant": "Bi", "codopant": null, "share": 50}, "added_cations_1e14_per_cm2": {"Bi": 7.26}, "method": "Learned potentials made this structure. NEP89 quenched the two films, and PET-MAD relaxed them, and then, with every mass set to 25 u, melted the middle of the stack at 5000 K, held it at 3200 K for 4.5 ps, cooled it to 1400 K in 9 ps and then to 100 K, and relaxed it. r²SCAN at 500 eV (PAW, Γ point, dipole correction) then relaxed it for up to 12 steps, towards 0.12 eV/Å. Atoms tagged 0 stayed where the potentials put them, and those tagged 2 moved as one body. The undoped stacks' and crystalline oxides' values were calculated beforehand in the DFT code, with the same PAW files. A threshold shift is the vacuum step of a blank, which is the same stack with a layer of HfO₂, less this stack's.", "check_against_measurements": "This method missed its check: for six elements, differences between mean shifts were 0.32 V off, where 0.25 was allowed and predicting no change gives 0.44. That supports a large change's direction, and not its size. The other quantities are unchecked. No measured shift was compared for Bi.", "limits": "There is no silicon channel, gate metal or fixed charge, and the layer was put at the interface by hand. The potentials have no explicit long-range electrostatics. PET-MAD's energies favour large dipoles more than r²SCAN's do, so it probably exaggerates differences between layers. The slab's free faces can set its gap. The melt's height is fixed by an assumed volume for each oxide, which the added thickness mostly repeats.", "note": "This is one small glass. Its step scatters from glass to glass by 0.6 to 1.2 V, depending on the layer, so only the mean of many is a prediction. A state's shares are as the DFT code divides it among the atoms, and another division would give other shares.", "zero_of_the_shifts": "The blank only adds HfO₂ to HfO₂, which should shift nothing, yet its vacuum step lies 0.26 ± 0.05 V from that of the stack with no layer, for an unknown cause. So the zero of these shifts is unsure by about that much, and those from the blank were mostly more negative than the measured ones.", "threshold_shift_of_all_cells_V": {"mean": -0.673, "standard_error": 0.064, "cells": 128, "mean_from_the_stack_with_no_layer": -0.408}, "r2SCAN": {"vacuum_step_hafnia_less_silica_eV": 0.304, "slab_gap_eV": 2.395, "highest_filled_state_shares": {"Si": 0.0, "O": 0.84, "Hf": 0.06, "Bi": 0.1}, "lowest_empty_state_shares": {"Si": 0.02, "O": 0.42, "Hf": 0.02, "Bi": 0.54}, "threshold_shift_V": -2.609, "largest_force_left_eV_per_angstrom": 0.247, "dopants": {"Bi": {"effective_coordination_number": 4.03, "oxygen_bond_angstrom": 2.228, "share_of_its_oxygens_on_Si": 0.48, "share_of_its_oxygens_on_Hf": 0.6}}, "Si_O_Si_bridges": 39, "oxygens_on_one_Si": 18, "O_O_bonds": 0}, "structure_from_the_learned_potentials": {"cell_angstrom": [10.5, 10.5, 30.0], "elements": "Si O Si Si Si O O Si O O Si O O O O O Si O Si O O O O Si O Si Si O O O O Si O O O Si Si Si O O O Si Si Si Si O Si O O O O O O Si O O Si O O O O O O O O O Si O O Si O O Hf Hf O O O O Hf O Hf O O O O O O O Hf O O O O Hf Hf O O O Hf Hf O O Hf Hf O O O Hf O O O O O O O Hf Hf O Hf O O O O O O O O Hf O Hf O Hf Hf O O Hf O Hf O Hf O Hf Hf O O O O O Bi O Bi Bi Bi O Bi O O O Bi O Bi O O Bi", "tags": "00010100000110000111010101100011010000111011011010101100001101001110101121222121112211121121222212212221221122112221221111221112121121122122111111111111111111111111", "positions_angstrom": [[4.517, 4.554, 6.396], [3.075, 4.313, 7.089], [4.161, 9.939, 6.413], [5.861, 7.126, 11.134], [8.043, 7.101, 6.479], [4.412, 0.993, 10.399], [4.951, 3.144, 5.74], [3.866, 0.668, 8.894], [1.1, 3.578, 8.756], [8.564, 9.489, 8.845], [5.426, 1.963, 6.757], [7.35, 0.233, 10.841], [0.272, 10.36, 13.005], [9.339, 2.092, 8.484], [1.422, 2.11, 6.649], [8.844, 5.83, 5.882], [1.598, 0.598, 7.23], [6.841, 4.448, 17.124], [3.572, 0.903, 11.828], [6.371, 8.407, 10.222], [9.036, 8.365, 6.541], [4.368, 7.574, 11.77], [6.899, 2.22, 7.322], [6.681, 2.881, 17.427], [2.257, 0.732, 8.708], [5.011, 10.298, 14.352], [7.711, 9.302, 10.194], [7.51, 6.721, 7.976], [4.508, 1.939, 8.11], [8.569, 0.456, 6.587], [9.611, 7.674, 13.433], [9.846, 7.576, 11.841], [5.689, 4.797, 7.503], [9.343, 4.273, 13.253], [2.621, 10.382, 6.194], [6.006, 6.187, 8.275], [9.541, 4.578, 6.598], [8.461, 1.982, 7.103], [4.668, 0.267, 12.823], [5.694, 6.025, 9.88], [8.729, 8.565, 11.209], [9.264, 9.726, 7.377], [3.765, 7.921, 13.241], [3.034, 5.729, 15.331], [1.624, 3.633, 7.203], [1.255, 4.488, 12.288], [1.393, 9.518, 12.208], [5.227, 0.574, 5.942], [6.606, 10.458, 14.604], [0.638, 4.596, 6.339], [0.764, 8.271, 11.4], [5.017, 7.252, 7.554], [2.367, 10.437, 11.326], [4.886, 7.564, 17.15], [9.304, 4.631, 8.231], [4.519, 5.859, 5.405], [5.155, 7.275, 5.928], [0.322, 10.137, 7.422], [6.756, 6.64, 12.355], [2.934, 2.235, 12.408], [6.736, 7.377, 5.544], [3.223, 6.566, 13.917], [4.384, 8.617, 5.507], [4.37, 9.854, 8.053], [9.82, 6.07, 11.292], [9.749, 3.573, 10.69], [10.202, 4.612, 11.932], [8.979, 3.137, 6.081], [4.82, 8.642, 14.249], [10.008, 3.449, 9.116], [2.44, 8.876, 13.296], [5.765, 3.261, 12.384], [3.786, 2.838, 23.075], [2.204, 1.467, 20.265], [9.03, 1.427, 22.589], [3.788, 1.465, 24.549], [2.039, 3.955, 22.773], [8.047, 2.092, 12.394], [0.288, 2.841, 23.07], [0.392, 3.096, 16.376], [7.682, 9.324, 19.402], [2.408, 1.439, 18.238], [5.535, 1.427, 22.589], [3.784, 6.725, 24.52], [9.472, 10.257, 19.288], [1.945, 4.488, 18.845], [7.23, 7.936, 20.881], [2.041, 9.212, 22.761], [5.55, 6.379, 20.517], [8.945, 1.614, 14.729], [7.287, 4.286, 24.593], [0.154, 5.24, 20.804], [3.783, 4.283, 24.595], [0.29, 8.095, 23.041], [5.535, 5.433, 24.159], [9.035, 3.952, 22.778], [4.065, 0.481, 15.426], [3.793, 9.521, 24.579], [9.04, 0.171, 24.167], [0.735, 4.706, 17.384], [5.535, 3.953, 22.783], [0.289, 4.286, 24.588], [7.29, 8.092, 23.045], [5.548, 1.718, 20.393], [0.286, 6.725, 24.513], [5.532, 6.68, 22.567], [4.336, 0.109, 19.902], [9.129, 6.374, 20.466], [5.544, 9.21, 22.764], [2.039, 6.685, 22.563], [10.425, 7.938, 20.914], [5.028, 7.365, 18.773], [7.284, 1.467, 24.55], [0.291, 9.523, 24.579], [0.289, 1.466, 24.54], [0.353, 8.788, 19.156], [3.791, 8.093, 23.043], [7.284, 6.726, 24.522], [7.735, 0.576, 16.333], [4.02, 5.218, 20.6], [6.428, 2.143, 15.974], [8.927, 9.486, 15.532], [9.031, 6.682, 22.564], [7.293, 9.522, 24.584], [7.135, 2.929, 20.995], [3.747, 2.534, 20.949], [1.202, 9.23, 17.321], [2.038, 5.433, 24.152], [6.425, 7.454, 16.657], [7.284, 2.839, 23.076], [1.792, 9.945, 20.0], [7.848, 6.066, 17.551], [9.036, 5.433, 24.154], [7.152, 0.409, 20.412], [7.284, 5.689, 19.652], [5.542, 0.171, 24.168], [2.043, 1.429, 22.587], [2.668, 0.167, 16.829], [9.039, 9.21, 22.762], [2.042, 0.171, 24.165], [1.217, 0.46, 15.451], [3.515, 8.876, 19.466], [2.082, 5.705, 20.432], [4.058, 7.889, 21.014], [0.542, 2.366, 20.824], [6.943, 9.92, 17.683], [1.579, 5.904, 16.001], [5.625, 2.519, 18.569], [3.384, 4.282, 12.555], [1.975, 7.357, 19.258], [7.447, 3.461, 13.962], [0.54, 2.297, 14.514], [6.737, 2.354, 10.764], [3.259, 4.228, 14.716], [7.623, 7.57, 14.474], [8.618, 6.248, 15.705], [8.969, 7.716, 18.719], [9.578, 5.286, 18.255], [8.902, 1.894, 20.141], [4.105, 6.368, 16.371], [0.418, 8.872, 15.28], [8.106, 2.065, 17.764], [3.934, 8.937, 17.295], [8.49, 0.106, 13.087]]}, "structure_after_r2SCAN": {"cell_angstrom": [10.5, 10.5, 30.0], "elements": "Si O Si Si Si O O Si O O Si O O O O O Si O Si O O O O Si O Si Si O O O O Si O O O Si Si Si O O O Si Si Si Si O Si O O O O O O Si O O Si O O O O O O O O O Si O O Si O O Hf Hf O O O O Hf O Hf O O O O O O O Hf O O O O Hf Hf O O O Hf Hf O O Hf Hf O O O Hf O O O O O O O Hf Hf O Hf O O O O O O O O Hf O Hf O Hf Hf O O Hf O Hf O Hf O Hf Hf O O O O O Bi O Bi Bi Bi O Bi O O O Bi O Bi O O Bi", "tags": "00010100000110000111010101100011010000111011011010101100001101001110101121222121112211121121222212212221221122112221221111221112121121122122111111111111111111111111", "positions_angstrom": [[4.517, 4.554, 6.396], [3.075, 4.313, 7.089], [4.161, 9.939, 6.413], [5.911, 6.99, 11.12], [8.043, 7.101, 6.479], [4.546, 0.883, 10.367], [4.951, 3.144, 5.74], [3.866, 0.668, 8.894], [1.1, 3.578, 8.756], [8.564, 9.489, 8.845], [5.426, 1.963, 6.757], [7.54, -0.026, 11.01], [0.544, 10.262, 12.733], [9.339, 2.092, 8.484], [1.422, 2.11, 6.649], [8.844, 5.83, 5.882], [1.598, 0.598, 7.23], [7.591, 3.865, 16.965], [3.862, 0.527, 11.822], [6.395, 8.307, 10.226], [9.036, 8.365, 6.541], [4.381, 7.274, 11.728], [6.899, 2.22, 7.322], [7.218, 2.352, 17.446], [2.257, 0.732, 8.708], [5.258, 9.838, 14.312], [7.799, 9.099, 10.21], [7.51, 6.721, 7.976], [4.508, 1.939, 8.11], [8.569, 0.456, 6.587], [9.84, 7.46, 13.27], [10.053, 7.329, 11.675], [5.689, 4.797, 7.503], [9.108, 4.346, 13.165], [2.621, 10.382, 6.194], [6.006, 6.187, 8.275], [9.541, 4.578, 6.598], [8.461, 1.982, 7.103], [4.994, -0.093, 12.789], [5.728, 5.927, 9.849], [8.87, 8.183, 10.992], [9.264, 9.726, 7.377], [3.822, 7.542, 13.222], [3.349, 5.248, 15.29], [1.624, 3.633, 7.203], [1.192, 3.954, 12.48], [1.609, 9.228, 12.12], [5.227, 0.574, 5.942], [6.847, 9.854, 14.646], [0.638, 4.596, 6.339], [0.923, 8.086, 11.219], [5.017, 7.252, 7.554], [2.754, 9.981, 11.28], [5.321, 6.929, 17.122], [9.304, 4.631, 8.231], [4.519, 5.859, 5.405], [5.155, 7.275, 5.928], [0.322, 10.137, 7.422], [6.856, 6.555, 12.3], [3.132, 1.774, 12.49], [6.736, 7.377, 5.544], [3.324, 6.169, 13.918], [4.384, 8.617, 5.507], [4.37, 9.854, 8.053], [10.187, 5.81, 11.198], [9.707, 3.409, 10.69], [10.212, 4.373, 11.991], [8.979, 3.137, 6.081], [4.923, 8.219, 14.197], [10.008, 3.449, 9.116], [2.475, 8.46, 13.28], [6.068, 2.93, 12.474], [4.364, 2.212, 23.101], [2.786, 0.835, 20.275], [9.607, 0.802, 22.616], [4.366, 0.84, 24.575], [2.617, 3.33, 22.799], [8.426, 1.771, 12.555], [0.865, 2.216, 23.096], [0.922, 2.395, 16.548], [8.269, 8.728, 19.48], [2.823, 0.68, 18.219], [6.113, 0.802, 22.615], [4.362, 6.1, 24.546], [10.062, 9.631, 19.418], [2.529, 3.836, 18.923], [7.803, 7.316, 20.907], [2.619, 8.587, 22.787], [6.079, 5.808, 20.53], [9.302, 1.044, 14.851], [7.865, 3.661, 24.619], [0.702, 4.599, 20.807], [4.361, 3.658, 24.621], [0.868, 7.47, 23.067], [6.113, 4.808, 24.185], [9.613, 3.327, 22.804], [4.289, 0.01, 15.377], [4.37, 8.896, 24.605], [9.617, -0.454, 24.193], [1.296, 4.028, 17.486], [6.112, 3.328, 22.809], [0.867, 3.66, 24.614], [7.867, 7.467, 23.071], [6.118, 1.183, 20.415], [0.864, 6.1, 24.539], [6.11, 6.055, 22.593], [4.904, -0.428, 19.869], [9.686, 5.744, 20.534], [6.122, 8.585, 22.79], [2.617, 6.06, 22.589], [11.007, 7.266, 20.961], [5.488, 6.705, 18.732], [7.862, 0.842, 24.576], [0.869, 8.898, 24.605], [0.866, 0.841, 24.566], [0.934, 8.15, 19.235], [4.369, 7.468, 23.069], [7.862, 6.1, 24.548], [8.052, -0.03, 16.346], [4.574, 4.64, 20.67], [6.745, 1.558, 16.078], [9.165, 8.894, 15.394], [9.609, 6.057, 22.59], [7.871, 8.897, 24.61], [7.738, 2.341, 21.028], [4.302, 1.939, 20.966], [1.59, 8.425, 17.312], [2.616, 4.808, 24.178], [6.86, 6.769, 16.602], [7.862, 2.214, 23.102], [2.381, 9.299, 20.054], [8.459, 5.53, 17.613], [9.614, 4.808, 24.18], [7.696, -0.158, 20.395], [7.813, 5.149, 19.57], [6.12, -0.454, 24.194], [2.62, 0.804, 22.614], [2.961, -0.555, 16.771], [9.617, 8.585, 22.788], [2.62, -0.454, 24.191], [1.441, -0.297, 15.487], [4.107, 8.315, 19.468], [2.637, 5.097, 20.491], [4.696, 7.352, 21.013], [1.125, 1.726, 20.835], [7.496, 9.209, 17.742], [1.952, 5.336, 16.086], [6.208, 2.188, 18.672], [3.367, 3.842, 12.499], [2.566, 6.744, 19.324], [7.607, 3.051, 14.071], [0.938, 1.564, 14.673], [7.155, 2.101, 10.893], [3.55, 3.782, 14.606], [7.929, 7.135, 14.539], [9.428, 6.274, 15.898], [9.562, 7.094, 18.784], [10.107, 4.619, 18.257], [9.496, 1.289, 20.174], [4.517, 5.799, 16.263], [0.562, 7.823, 15.43], [8.559, 1.409, 17.737], [4.409, 8.325, 17.254], [8.885, -0.291, 13.14]]}, "run_times": ["melt and quench of 2 cells with the learned potential PET-MAD, 64 runs (164 atoms): 2,056 to 6,137 s each on 4 vCPUs (AMD EPYC, Intel Xeon).", "r²SCAN relaxation, 128 runs (164 atoms): 102 to 1,683 s each on 16 vCPUs (AMD EPYC, Intel Xeon).", "HSE06 single point, 4 runs (164 atoms): 392 to 1,036 s each on 16 vCPUs (AMD EPYC, Intel Xeon)."]}